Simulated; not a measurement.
{"formula": "C3H5N3O5Sr", "space_group": "Ima2", "property": "Bader charges", "method": {"name": "r²SCAN+rVV10, with Bader's analysis of the density", "program": "our DFT code", "known_error": "In our tests on over 100 crystals, our DFT code's and VASP's mean charges of an element differed by 0.01 e in the median, and by about 0.3 e at most, in perchlorates, where our DFT code's match a calculation with all the electrons."}, "notes": ["Sites are numbered by element in the order of the structure's list, and are given only where an element's atoms differ by 0.05 e or more.", "A Bader charge is not an oxidation state: in a salt it's usually smaller, and in an alloy it also counts how the atoms share the space.", "Our own script averages the atoms' charges, and gives any maximum of the density on a bond between two like atoms of a non-metal or metalloid to those atoms.", "The remaining notes are on the crystal's structure and ground state.", "The gap in r²SCAN+rVV10 is typically 20 to 30% too narrow, by our tests."], "structure": {"cell": {"a": 14.45, "b": 6.94, "c": 6.115}, "sites": [["Sr", "4a", 0, 0, -0.0001], ["C", "4b", 0.25, 0.0311, 0.1386], ["C", "8c", 0.1669, 0.1828, 0.6345], ["O", "4b", 0.25, 0.6505, 0.6593], ["O", "8c", 0.0746, 0.6942, 0.8454], ["O", "8c", 0.0924, 0.0891, 0.6404], ["N", "4b", 0.25, 0.0852, 0.6352], ["N", "8c", 0.1673, 0.1251, 0.1301], ["H", "4b", 0.25, 0.5617, 0.1407], ["H", "8c", 0.0794, 0.5934, 0.9587], ["H", "8c", 0.137, 0.6981, 0.7811]], "relaxed_in": "r²SCAN+rVV10", "starting_structure": "a calculated one from the Open Quantum Materials Database"}, "values": {"mean_charges_e": {"Sr": 1.7, "C": 1.91, "O": -1.29, "N": -1.34, "H": 0.6}, "charges_of_unlike_sites_e": {"C1": 1.86, "C2": 1.94, "H1": 0.51, "H2": 0.64, "H3": 0.62}, "mean_basin_volumes_Å3": {"Sr": 16.8, "C": 3.8, "O": 15.5, "N": 12.8, "H": 1.8}}, "ground_state": {"method": "r²SCAN+rVV10", "program": "our DFT code", "energy_above_hull_meV_per_atom": 31, "magnetic_order": "none"}, "run_times": {"this_property": ["Our DFT code, r²SCAN+rVV10 single point with Bader charges (34 atoms, 128 k-points): 38 s on 16 vCPUs (Intel Xeon)."]}}